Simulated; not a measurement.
{"formula": "K2AuTeO6", "space_group": "C2/m", "property": "relaxed structure and formation energy", "method": {"name": "r²SCAN", "program": "dft", "known_error": "On oxides and halides in our tests, it missed measured formation enthalpies by 0.07 eV per atom and volumes by 1% on average. Its competing phases and elements may have used any of our builds. Put on one zero, their energies agreed within 0.13 meV per atom in nine of ten, but about one magnetic run in fifty ended in another state."}, "notes": ["A learned potential took the relaxation's first steps, and DFT finished it. No distortion of lower symmetry was looked for, except any that an order of spins or orbitals brings, so the crystal may be unstable against one.", "The values with spin–orbit coupling rest on a further run, with no atom moved and the spins started along c. All the others leave it out.", "The hull is built from a list of measured and predicted phases of these elements, in the same method. Most of those were relaxed by a learned potential and then loosely by DFT, which in a few left the potential's cell as it was.", "In our tests the cohesive energies of 22 transition metals missed by 0.4 eV per atom on average, and a compound carries its elements' errors in proportion.", "The states at the Fermi level are averaged over about 0.1 eV.", "A label such as O1 counts that element's sites, in the structure's order.", "The formation energy is relative to bcc K, fcc Au, trigonal Te and O₂ molecules.", "Our list of phases has no other structure of this formula, so none was compared.", "Without a U, r²SCAN can turn an insulating oxide or halide with moments into a metal.", "r²SCAN can give a metal moments that are too large, or that the real one lacks, and can choose the wrong order."], "caution": "Some of these results are doubtful; see the notes after them.", "structure": {"cell": {"a": 12.033, "b": 5.366, "c": 4.869, "beta": 105.06}, "sites": [["K", "4i", 0.2341, 0, 0.715], ["Au", "2a", 0, 0, 0], ["Te", "2d", 0, 0.5, 0.5], ["O", "4i", 0.3551, 0, 0.2478], ["O", "8j", 0.0672, 0.2489, 0.2911]], "relaxed_in": "r²SCAN", "before_relaxation": {"source": "a calculated one from the Open Quantum Materials Database", "space_group": "C2/m", "cell": {"a": 11.898, "b": 5.414, "c": 4.913, "beta": 105.82}, "sites": [["K", "4i", 0.2329, 0, 0.715], ["Au", "2a", 0, 0, 0], ["Te", "2d", 0, 0.5, 0.5], ["O", "4i", 0.35, 0, 0.246], ["O", "8j", 0.0692, 0.2506, 0.2935]]}}, "values": {"formation_energy_eV_per_atom": -1.048, "energy_above_hull_meV_per_atom": 81, "cohesive_energy_eV_per_atom": 3.49, "band_gap_eV": 0.0, "states_at_fermi_level_per_eV_per_atom": 0.33, "unenhanced_sommerfeld_coefficient_mJ_per_K2_per_mol_of_atoms": 0.78, "density_g_per_cm3": 5.46, "volume_Å3_per_atom": 15.18, "magnetic_order": "ferromagnetic", "kind_of_order_is_decided_in_this_method": false, "net_moment_μB_per_formula_unit": 1.0, "formation_energy_with_spin_orbit_eV_per_atom": -1.052, "band_gap_with_spin_orbit_eV": 0.0, "states_at_fermi_level_with_spin_orbit_per_eV_per_atom": 0.34, "dimensions_of_bonding": 3, "is_polar": false, "nearest_neighbours_Å": {"Te–O": 1.85, "Au–O": 1.96, "K–O": 2.62}, "neighbours": {"K": "8 O at 2.62 to 3.00 Å", "Au": "4 O at 1.96 Å [AuO₄ square, angles 86 to 94°]", "Te": "6 O (2 at 1.85 and 4 at 1.98 Å) [TeO₆ octahedron, angles 84 to 96°]", "O1": "1 Te at 1.85 Å and 4 K (1 at 2.62, 2 at 2.91 and 1 at 3.00 Å)", "O2": "1 Au at 1.96 Å, 1 Te at 1.98 Å (Au–O–Te 133°) and 2 K at 2.75 and 2.82 Å"}, "shortest_distances_of_other_pairs_Å": {"K–Au": 3.45, "K–K": 3.48}, "lowest_mixture_of_other_formulas": [{"formula": "K2TeO4", "space_group": "C2/c", "share_of_atoms": 0.7, "formation_energy_eV_per_atom": -1.558, "structure_is_from": "our own calculations"}, {"formula": "Au2O3", "space_group": "Fdd2", "share_of_atoms": 0.25, "formation_energy_eV_per_atom": -0.144, "structure_is_from": "the Materials Project"}, {"formula": "O2", "space_group": "C2/m", "share_of_atoms": 0.05, "formation_energy_eV_per_atom": -0.028, "structure_is_from": "the Materials Project"}], "energy_above_that_mixture_meV_per_atom": 81}, "notes_on_the_results": {"notes": ["Through its 4 O, Au shares corners with 4 Te. Through its 6 O, Te shares corners with 4 Au. That count leaves out K.", "The magnetic order is undecided, since the lowest states are too close to rank with confidence."]}, "run_times": {"relaxation_and_ground_state": ["The learned potential PET-MAD, first guess at the structure, which DFT may not use (10 atoms): 14 s on 4 vCPUs (AMD EPYC).", "r²SCAN single point, 6 runs (10 atoms): from 11 s (120 k-points, light settings) to 36 s (120 k-points, spin-polarised, light settings) on 4 vCPUs (Intel Xeon), summing to 2.3 min.", "r²SCAN single point, 15 runs (spin-polarised): from 7 s (20 atoms, 60 k-points, light settings) to 39 s (20 atoms, 288 k-points) on 16 vCPUs, summing to 4.5 min.", "r²SCAN relaxation (10 atoms, 240 k-points, spin-polarised, 6 steps): 25 s on 16 vCPUs (Intel Xeon).", "r²SCAN single point with band energies, 2 runs (10 atoms, 576 k-points, spin-polarised): 25 s (bands at 79 k-points) and 53 s (bands at 429 k-points) on 16 vCPUs (Intel Xeon).", "r²SCAN single point with density of states (10 atoms, 135 k-points, 1,080-point k-mesh for the density of states, spin-polarised): 21 s on 16 vCPUs (Intel Xeon).", "r²SCAN+SOC single point with density of states (10 atoms, 135 k-points, 1,080-point k-mesh for the density of states): 62 s on 16 vCPUs (Intel Xeon).", "Together these used 2.2 vCPU-hours."]}}